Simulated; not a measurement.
{"formula": "Cu2Nb8O21", "space_group": "C2/m", "property": "lattice thermal conductivity", "of": {"temperature_K": 600}, "method": {"name": "the phonons' Boltzmann equation with three-phonon, four-phonon and isotope scattering, and wave-like tunnelling between branches, on forces from r²SCAN", "program": "The DFT code, phono3py 4.13 and FourPhonon 1.3, with our own scripts for the force constants", "known_error": "In our tests near 300 K, some in PBEsol, crystals that were too anharmonic for this method or had imaginary modes came out at 0.3 to 4 times the measured value."}, "notes": ["Wavevectors q are in the reciprocal axes of the conventional cell.", "The remaining notes are on the crystal's structure and ground state.", "r²SCAN binds monovalent Cu in oxides too weakly against divalent Cu and the metal, by about 0.1 eV for each Cu atom in our test against measurement. So it makes Cu₂O unstable against CuO and Cu, though the real one is stable.", "r²SCAN puts Cu's and Ag's filled d levels too high, so such a compound's gap is typically 0.8 to 1.5 eV too narrow, and can close."], "caution": "Some of these results are doubtful; see the notes after them.", "structure": {"cell": {"a": 10.575, "b": 6.433, "c": 10.192, "beta": 100.25}, "sites": [["Cu", "4g", 0, 0.2497, 0], ["Nb", "4i", 0.0015, 0, 0.6857], ["Nb", "4i", 0.2445, 0, 0.9353], ["Nb", "4i", 0.3008, 0, 0.2725], ["Nb", "4i", 0.3797, 0, 0.666], ["O", "2c", 0, 0, 0.5], ["O", "4i", 0.0508, 0, 0.8899], ["O", "4i", 0.2028, 0, 0.7248], ["O", "4i", 0.3368, 0, 0.4898], ["O", "4i", 0.4119, 0, 0.8909], ["O", "8j", 0.046, 0.3144, 0.688], ["O", "8j", 0.1579, 0.1838, 0.3129], ["O", "8j", 0.2297, 0.3197, 0.8927]], "relaxed_in": "r²SCAN", "starting_structure": "a measured one from the Crystallography Open Database"}, "values": {"conductivity_W_per_m_K": null}, "ground_state": {"method": "r²SCAN", "program": "dft", "energy_above_hull_meV_per_atom": 12, "magnetic_order": "none"}, "notes_on_the_results": {"notes": ["The conductivity isn't settled, since at 600 K the calculated widths of its phonons are on average 10.3% of their frequencies, and we trust this perturbation theory only up to 8%. The fitted force constants give no imaginary phonon.", "The solution itself came to 2.01 W/(m K), as a mean over directions. That and the figures below may be far off, and count as no values. In our tests, crystals that were too anharmonic mostly came out at 0.4 to 0.9 times their measured conductivities, but CuI at 4 times. The force constants were fitted to the forces in 70 randomly displaced supercells, with Born charges found by perturbation theory with r²SCAN.", "By direction, the solution came to 1.75 W/(m K) along a, 2.57 along b and 1.71 along c.", "The heat capacity is 3.46 MJ/(m³ K). In displacements as large as classical thermal motion's, the cubic forces are 18% of the harmonic ones. The strongest bonds set that figure, which says little of a loosely held atom. Over all the modes, most of which carry little heat, the phonons' widths are on average 10.3% of their frequencies. Four-phonon collisions make 22% of the scattering of those that carry the heat.", "Half of the heat is carried by phonons below 102 cm⁻¹, and nine tenths below 601, in a spectrum that reaches 976. Half is carried by free paths of over 1.4 nm, in modes that hold 1.6% of the heat capacity. Half is carried by phonons that are faster than 2.7 km/s, and half by those that live longer than 0.63 ps. These medians follow whichever modes still carry the heat, so more scattering can raise them.", "By frequency, in steps of 100 cm⁻¹ from zero, the shares of the heat are 50, 19, 9, 4, 4, 4 and 5%, with 5% above 700. By branch, counted from the lowest at each wavevector, the first 6 carry 21, 12, 5, 6, 1 and 1%, and the other 87 together 53%.", "These are the 8 modes with the largest shares of the heat on this mesh of 126 wavevectors, each with its number of equivalent wavevectors, its frequency, speed and lifetime, and their joint share: branch 1 at q = (0, 1/7, 0), ×2, 26 cm⁻¹, 3.4 km/s, 20 ps, 7.0%; branch 1 at q = (1/3, 0, 0), ×2, 36 cm⁻¹, 3.3 km/s, 9.1 ps, 4.8%; branch 1 at q = (0, 0, 1/3), ×2, 36 cm⁻¹, 3.0 km/s, 9.8 ps, 4.6%; branch 4 at q = (0, 1/7, 0), ×2, 64 cm⁻¹, 8.0 km/s, 2.1 ps, 4.0%; branch 2 at q = (0, 1/7, 0), ×2, 27 cm⁻¹, 3.4 km/s, 12 ps, 3.9%; branch 2 at q = (0, 0, 1/3), ×2, 36 cm⁻¹, 2.9 km/s, 7.1 ps, 3.3%; branch 1 at q = (1/3, 1/7, 0), ×4, 43 cm⁻¹, 3.2 km/s, 2.7 ps, 2.1%; branch 7 at q = (0, 0, 1/3), ×2, 84 cm⁻¹, 6.2 km/s, 0.88 ps, 1.9%. The modes nearest Γ also stand for the longer waves that the mesh misses, so their shares, and those of the lowest frequencies, depend on the mesh. The four-phonon rates are sampled at random, so the lifetime and share of a mode that is scattered mostly that way can be far off.", "It would be 15% higher without four-phonon scattering, the same with one isotope of each element, and the same by relaxation times, which treat every collision as resisting the flow. Tunnelling between modes gives 60% of it, or 1.2 W/(m K), which is left out of the shares of the heat above. Our own correction for the longest sound waves, which phono3py's mesh samples poorly, gives 5% of the conductivity. In grains of 100 nm, whose walls scatter every phonon, it is 1.93 W/(m K), or 96% as much. Of the heat in those grains, tunnelling aside, half is carried below 117 cm⁻¹ and nine tenths below 635, and the lowest three branches carry 33%. With the bulk crystal's tunnelling, the conductivity within such a grain is 1.70 W/(m K) along a, 2.45 along b and 1.65 along c. Tunnelling isn't calculated again for the mean values without four-phonon scattering, with one isotope of each element and in grains, but is held at 1.2 W/(m K).", "By the fitted force constants, the lowest optical mode at Γ is 58 cm⁻¹, moving the atoms mostly along a, with 93% of its kinetic energy on Cu; and the lowest mode of the waves that double the cell, at q = (1, 0, 1/2), is 43 cm⁻¹, moving the atoms mostly along a, with 87% of its kinetic energy on Cu and 13% on O.", "At 600 K its phonons are strongly damped. Heat then also shifts their frequencies, which is left out, and can change the value by a third or more.", "A separate calculation of its harmonic spectrum, by frozen waves, found no imaginary mode at its own wavevectors."]}, "run_times": {"this_property": ["Drawing of randomly displaced supercells: 3 s on 4 vCPUs (Intel Xeon).", "r²SCAN single point, 74 runs: from 17 s (93 atoms, 6 k-points) to 1.9 min (155 atoms, 12 k-points) on 16 vCPUs (AMD EPYC), summing to 53 min.", "r²SCAN DFPT permittivity and Born charges with their ground state (31 atoms, 64 k-points, further k-points of its own for the field's response): 1.8 min on 16 vCPUs (AMD EPYC).", "phono3py and FourPhonon, phonon Boltzmann transport with three-phonon scattering and randomly sampled four-phonon processes, after a fit of force constants to given forces (31 atoms, 126 three-phonon q-points): 10 min on 16 vCPUs (AMD EPYC).", "Together these used 17 vCPU-hours."]}}